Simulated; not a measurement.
{"formula": "SrCuSeF", "space_group": "P4/nmm", "property": "point defect", "of": {"defect": "Sr on Cu's site"}, "method": {"name": "DD-RSH-CAM supercell at one k-point, with the atoms held where r²SCAN left them after a search in PBEsol, and corrected for its size", "program": "VASP 6.6.1, with our DFT code for the band gap and the permittivities, and pydefect 0.10.1 for the correction", "known_error": "This sort of defect wasn't checked systematically, but donors' levels deeper than 0.1 eV were 0.4 eV from measured ones on average, and anion vacancies' 0.2 eV."}, "notes": ["Charges from +1 to −1 were calculated, in a supercell of 64 atoms whose images lie 11.5 Å apart. There, at one mean-value k-point, away from Γ, VASP relaxed twelve defect structures with PBEsol, and then, with r²SCAN, the best at each charge that the defect held. A relaxation stops, often at its first step in the second functional, once it is predicted to gain under 4 meV more in the first or 8 meV in the second, and that gain is counted. One that runs out of steps may have up to 50 meV left. The size correction (after Kumagai and Oba) uses a static permittivity of 11.5 to 12.7 by axis.", "This Sr has its usual valence at a charge of +1, so at −1 the last electrons may be trapped on the host's atoms beside it. Only the nearest neighbours are listed, so longer bonds may be left out.", "The remaining notes are on the crystal's structure and ground state.", "r²SCAN puts Cu's and Ag's filled d levels too high, so such a compound's gap is typically 0.6 to 1.1 eV too narrow, and can close."], "caution": "Some of these results are doubtful; see the notes after them.", "structure": {"origin_choice": 2, "cell": {"a": 4.05, "c": 8.846}, "sites": [["Sr", "2c", 0.25, 0.25, 0.3392], ["Cu", "2a", 0.75, 0.25, 0], ["Se", "2c", 0.25, 0.25, 0.8318], ["F", "2b", 0.75, 0.25, 0.5]], "relaxed_in": "r²SCAN", "starting_structure": "a calculated one from the Materials Project"}, "values": {"host_band_gap_eV": 3.45, "stable_charges": null, "transition_levels": [{"charges": "+1/-1", "above_valence_band_eV": null, "below_conduction_band_eV": null}]}, "ground_state": {"method": "r²SCAN", "program": "our DFT code", "energy_above_hull_meV_per_atom": 0, "magnetic_order": "none"}, "notes_on_the_results": {"notes": ["VASP then ran DD-RSH-CAM on two of the defect's structures and on the perfect cell, with the atoms held. Those are the states that were stable in r²SCAN or might become so, and the hybrid hasn't tested any other charge. The valence-band top is the perfect cell's highest level, moved by r²SCAN's step from its k-point to the true top, and the gap of 3.4 eV is DD-RSH-CAM's by our DFT code. DD-RSH-CAM's share of exact exchange falls from 100% at short range to 19% at long range, which is the inverse of the crystal's electronic permittivity, and is half way between at 0.4 Å. In our tests DD-RSH-CAM gives Cu₂O its measured gap, but makes those of CuCl, CuBr and CuI 0.5 to 0.8 eV too wide.", "As the Fermi level rises through the gap, the defect's charge seems to go from +1 to −1. (+1/−1) isn't settled: at a charge of 0, the search for a trapped electron found only one that has at most a quarter of its orbital on any one atom, and whose depth this method can't give. Such a carrier can still be a small polaron that one atom shares with its neighbours. By r²SCAN or r²SCAN+rVV10, with the self-interaction taken out, most that we examined had over two thirds of their orbital on seven atoms. Whatever that state's energy, the charges +1 and −1 cross 2.99 eV above the valence-band top and 0.46 eV below the conduction-band bottom, so the donor level is at least that deep. The charge of −1 may not be stable at all, since the state at a charge of 0 may lie lower.", "Counting from the valence-band top, the study from r²SCAN's energies, in HSE06's gap of 2.5 eV, has (+1/−1) unsettled at 2.18 eV. Not all of that study's levels are settled.", "At a charge of +1, it has 4 Se at 2.74 to 2.83 Å and 4 Cu at 3.13 to 3.21 Å, where Cu had 4 Se at 2.51 Å and 4 Cu at 2.86 Å. At a charge of −1, it has 4 Se at 2.79 to 2.87 Å and 5 Cu at 2.92 to 3.28 Å, where Cu had 4 Se at 2.51 Å and 4 Cu at 2.86 Å, and lies 0.3 Å off the site, and one Cu atom has moved 0.9 Å towards the defect's site."]}, "run_times": {"this_property": ["Our DFT code, r²SCAN DFPT permittivity and Born charges with their ground state (8 atoms, 100 k-points, further k-points of its own for the field's response): 79 s on 4 vCPUs (AMD EPYC).", "Our DFT code, RPA@r²SCAN dielectric matrix at one q-point with its ground state (8 atoms, 4 k-points, 1,302 empty bands, 150 eV screening cutoff): 18 s on 16 vCPUs (AMD EPYC).", "Our DFT code, DD-RSH-CAM single point (8 atoms, 64 k-points): 22 s on 16 vCPUs (AMD EPYC).", "Our DFT code, r²SCAN single point (8 atoms, 64 k-points): 6 s on 4 vCPUs (AMD EPYC).", "Our DFT code, HSE06 single point (8 atoms, 64 k-points): 15 s on 16 vCPUs (AMD EPYC).", "Our DFT code, r²SCAN single point with band energies (8 atoms, 128 k-points, bands at 4 k-points): 8 s on 4 vCPUs (AMD EPYC).", "Our DFT code, r²SCAN DFPT Γ-point phonons, permittivity and Born charges with their ground state (8 atoms, 100 k-points, further k-points of its own for the field's response): 36 s on 16 vCPUs (AMD EPYC).", "pydefect, finite-size charge corrections, 19 runs: 2 to 4 s each on 4 vCPUs, summing to 58 s.", "Its runs, timed or not, include those on the perfect crystal, and the semilocal search for the defect's structures."]}}